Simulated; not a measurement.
{"formula": "LaSiP", "space_group": "Cmcm", "property": "electric field gradients and quadrupole couplings", "method": {"name": "r²SCAN", "program": "dft", "known_error": "In our tests on 74 crystals, 83 quadrupole couplings of various elements lay typically 10% from the measured ones, and within 25% four times in five, though small ones can be far off."}, "notes": ["The gradients are for atoms at rest. Vzz is the tensor's principal value of largest size. A coupling is the size of eQVzz/h, for the isotope's tabulated quadrupole moment Q (Stone, IAEA, INDC(NDS)-0833, 2021)."], "caution": "Some of these results are doubtful; see the notes after them.", "structure": {"cell": {"a": 4.199, "b": 15.361, "c": 4.324}, "sites": [["La", "4c", 0, 0.1311, 0.25], ["Si", "4c", 0, 0.4719, 0.25], ["P", "4c", 0, 0.3298, 0.25]], "relaxed_in": "r²SCAN", "starting_structure": "a calculated one from the Alexandria database"}, "values": {"sites": {"La": {"Vzz_1e21_V_per_m2": 5.02, "asymmetry": 0.2, "Vzz_axis": "along b (towards a neighbouring P)", "isotope": "139La", "quadrupole_coupling_size_MHz": 25.0, "highest_NQR_line_MHz": 5.34}, "Si": {"Vzz_1e21_V_per_m2": 1.32, "asymmetry": 0.77}, "P": {"Vzz_1e21_V_per_m2": 5.0, "asymmetry": 0.15}}}, "ground_state": {"method": "r²SCAN", "program": "dft", "energy_above_hull_meV_per_atom": 98, "magnetic_order": "none"}, "notes_on_the_results": {"notes": ["At Si and P, a coarser mesh of k-points may change the gradient by up to a quarter, or by 0.04 × 10²¹ V/m² where it is small."]}, "run_times": {"this_property": ["r²SCAN single point with electric field gradients (6 atoms, 2,940 k-points): 12 s on 16 vCPUs (AMD EPYC).", "r²SCAN single point with electric field gradients (6 atoms, 1,350 k-points): 13 s on 4 vCPUs (AMD EPYC).", "Together these used 4.1 vCPU-minutes."]}}